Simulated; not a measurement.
{"formula": "Sr2PdIn3", "space_group": "Cm", "property": "optical response and colour of a metal", "method": {"name": "r²SCAN", "program": "dft", "known_error": "In our tests on 21 metals, its reflectance near 633 nm missed the measured one by 4 percentage points in the median, but by 19 to 28 in copper, TiN and AuAl₂, and in an earlier test by 38 in VN."}, "notes": ["The spectrum is that of independent particles, without local fields or spin–orbit coupling. The free electrons' damping isn't calculated, but taken as 0.1 eV. The transitions between bands are smeared by 0.1 eV, and their lifetimes, which would smooth peaks and dips, are left out.", "A reflectance is a flat surface's at normal incidence, and the colour is that of its mirror reflection in daylight. They and ε are means over polarisations. The film is free-standing and has that mean ε, and the sunlight is AM1.5G. The sphere is far smaller than the wavelength, and a value for a range is a mean over photon energy. The dip is the lowest clear local minimum from 390 to 750 nm, and its place is only rough.", "The lowest plasmon is taken as the first energy at which ε₁ rises through zero with an ε₂ under 2, or under 5 if that zero is sharp. The strongest peak of energy loss can lie far higher. Over 8 eV ε₁ often grazes zero, so the plasmon can be many eV wide, and another zero could have counted. Its energy hasn't been tested against measurement."], "values": {"unscreened_plasma_energy_of_free_electrons_eV": 3.25, "least_unscreened_plasma_energy_over_polarisations_eV": 2.23, "polarisation_of_plasmon_and_onset": "in the direction in which the crystal conducts best", "lowest_plasmon_eV": 10.88, "interband_onset_eV": null, "reflectance_percent": {"450 nm": 54, "550 nm": 59, "633 nm": 60, "650 nm": 58}, "permittivity_at_633_nm": {"ε1": -4.1, "ε2": 22}, "dip_in_reflectance": {"wavelength_nm": 400, "reflectance_percent": 48}, "interband_ε2": {"0.5 eV": 38, "0.75 eV": 55, "1 eV": 37, "1.25 eV": 28, "1.5 eV": 25, "2 eV": 21, "3 eV": 9.0, "5 eV": 4.1}, "plasmonic_quality_−ε1/ε2_at_633_nm": 0.19, "colour_CIELAB": {"L*": 81, "a*": 0, "b*": 5, "C*": 5}, "sunlight_absorbed_by_an_opaque_piece_percent": 41, "daylight_through_a_10_nm_film_percent": 26, "width_of_hyperbolic_range_eV": 0.03, "absorption_of_a_small_sphere_in_water_um2_per_um3": {"400 to 700 nm": 21, "700 to 1350 nm": 5.4}, "mean_interband_ε2_from_800_to_2500_nm": 37}, "structure": {"cell": {"a": 11.373, "b": 4.837, "c": 7.915, "beta": 130.29}, "sites": [["Sr", "2a", 0, 0, 0], ["Sr", "2a", 0.1145, 0, 0.6081], ["Pd", "2a", 0.396, 0, 0.5864], ["In", "2a", 0.3869, 0, 0.2189], ["In", "2a", 0.6964, 0, 0.9913], ["In", "2a", 0.7393, 0, 0.4156]], "relaxed_in": "r²SCAN", "starting_structure": "a calculated one from the Alexandria database"}, "ground_state": {"method": "r²SCAN", "program": "dft", "energy_above_hull_meV_per_atom": 23, "magnetic_order": "none"}, "notes_on_the_results": {"notes": ["The free electrons' plasma energy is 3.25 eV (3.7 along b, 3.5 nearly perpendicular to the bc plane and 2.2 at 8° from c). The plasmon is given for light polarised in the direction in which the crystal conducts best. That polarisation's ε₁ first rises through zero at 0.47 eV, but with an ε₂ of 32 that is too damped to count as a plasmon. The lowest zero that is sharp, or has little loss, is the plasmon at 10.88 eV.", "Up to 8 eV, the mean ε₂ of the transitions between bands has a local peak of 56 at 0.7 eV. For light polarised in the direction in which the crystal conducts best, the ε₂ of the transitions between bands is already over 1 at 0.3 eV, the lowest energy that is looked at, so no onset is given. A clear window, in which it stays under 1 just above the plasmon, is looked for only where the plasmon lies under 5 eV.", "At 633 nm, by axis, ε is −7.9 + 19i along b, −5.0 + 21i at 16° from c and 0.45 + 26i at 24° from a. Depending on the polarisation, the reflectance runs from 57 to 62%, a contrast of 5 points.", "The absorption of a small sphere of it in water has no strong, clear peak between 0.5 and 5 eV, but rises to 115 μm² per μm³ by 5 eV. The sphere's plasmon needs ε₁ near −3.5 and a small ε₂.", "From 0.56 eV to 1.96 eV, ε₁ is negative for one polarisation and positive for another, and that is the widest of several such stretches. But to count as hyperbolic it has to be larger in size than ε₂ in both, and no such range is 0.05 eV wide. Within that stretch it comes nearest at 1.13 eV, where ε is −12 + 37i at 62° from c and 10 + 31i at 22° from a."]}, "run_times": {"this_property": ["r²SCAN single point with independent-particle optics (6 atoms, 384 k-points, 96-point k-mesh for the optics, 101 bands, k·p interpolation between the k-points): 92 s on 4 vCPUs (AMD EPYC)."]}}